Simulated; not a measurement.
{"formula": "SrSnO3", "space_group": "Cmcm", "property": "point defect", "of": {"defect": "F on O's site", "site": ["O", "4c", 0, 0.9337, 0.25]}, "method": {"name": "HSE06 supercell at one k-point, with the atoms held where r²SCAN left them after a search in PBEsol, and corrected for its size", "program": "VASP 6.6.1, with our DFT code for the band gap and the permittivities, and pydefect 0.10.1 for the correction"}, "notes": ["Charges from +1 to −1 were calculated, in a supercell of 50 atoms whose images lie 9.5 Å apart. There, at one mean-value k-point, away from Γ, VASP relaxed twelve defect structures with PBEsol, and then, with r²SCAN, the best at each charge that the defect held. A relaxation stops, often at its first step in the second functional, once it is predicted to gain under 4 meV more in the first or 8 meV in the second, and that gain is counted. One that runs out of steps may have up to 50 meV left. The size correction (after Kumagai and Oba) uses a static permittivity of 11.0 to 13.3 by axis. Of two sites it is on the one that is lowest at a charge of +1, by 0.10 eV in PBEsol. Its other charges were started only there, and on another site its levels may differ.", "Only the nearest neighbours are listed, so longer bonds may be left out.", "The remaining notes are on the crystal's structure and ground state.", "The gap in r²SCAN is typically 20 to 30% too narrow, by our tests."], "caution": "Some of these results are doubtful; see the notes after them.", "values": {"host_band_gap_eV": 4.13, "stable_charges": [1, 0], "further_charges_may_be_stable": true, "transition_levels": [{"charges": "+1/0", "above_valence_band_eV": 4.09, "below_conduction_band_eV": 0.03, "kind": "shallow donor"}]}, "structure": {"cell": {"a": 3.187, "b": 10.78, "c": 7.706}, "sites": [["Sr", "4c", 0, 0.2562, 0.25], ["Sn", "4a", 0, 0, 0], ["O", "4c", 0, 0.9337, 0.25], ["O", "8f", 0, 0.3748, 0.5489]], "relaxed_in": "r²SCAN", "starting_structure": "a calculated one from the Alexandria database"}, "ground_state": {"method": "r²SCAN", "program": "our DFT code", "energy_above_hull_meV_per_atom": 68, "magnetic_order": "none"}, "notes_on_the_results": {"notes": ["VASP then ran HSE06 on two of the defect's structures and on the perfect cell, with the atoms held. Those are the states that were stable in r²SCAN or might become so, and the hybrid hasn't tested any other charge. The valence-band top is the perfect cell's highest level, moved by r²SCAN's step from its k-point to the true top, and the gap of 4.1 eV is HSE06's by our DFT code. These values leave out spin–orbit coupling, which hardly changes the ground state's gap.", "As the Fermi level rises through the gap, the defect's charge goes from +1 to 0. (+1/0) is shallow: no deeper state of its electron was found, and a hydrogen-like model with a calculated band mass of 0.34 free-electron masses binds it by roughly 0.034 eV. No negative state was found to be stable in the gap (but no starting structure put a second electron into the first one's distortion).", "Counting from the valence-band top, the study from r²SCAN's energies, in the same gap, has (+1/0) at 3.95 eV. That study's energy at a charge of 0 isn't plain r²SCAN's, whose self-interaction tends to spread a carrier. The trapped electron's energy is taken from its orbital, as calculated in the same structure without that carrier. Not all of that study's levels are settled.", "At a charge of +1, it has 2 Sn at 2.20 Å and 2 Sr at 2.55 Å, where O had 2 Sn at 2.05 Å and 2 Sr at 2.49 Å.", "A shallow level's depth isn't the hybrid's own, since the model takes its mass and permittivity from the study in r²SCAN. HSE06 often makes so wide a gap too narrow, by a few tenths of an eV or, in the widest, by over 2 eV, so levels may lie further from one edge or both than is given, and one just inside the true gap may be missed.", "The remaining notes are on the crystal's structure and ground state.", "The crystal lies 68 meV per atom above another structure of this formula, a measured one (COD 9014162) in space group Pnma."], "on_the_method": {"known_error": "Twenty donors' levels were 0.13 eV from measured ones on average, but the eight deeper than 0.1 eV were 0.3 off and the worst 1.2."}}, "run_times": {"this_property": ["Our DFT code, r²SCAN single point (10 atoms, 80 k-points): 4 s on 4 vCPUs (AMD EPYC).", "Our DFT code, HSE06 single point with band energies (10 atoms, 48 k-points, bands at 1 k-point): 31 s on 16 vCPUs (Intel Xeon).", "Our DFT code, r²SCAN single point with band energies (10 atoms, 144 k-points, bands at 4 k-points): 9 s on 4 vCPUs (Intel Xeon).", "Our DFT code, r²SCAN DFPT Γ-point phonons, permittivity and Born charges with their ground state (10 atoms, 80 k-points, further k-points of its own for the field's response): 31 s on 16 vCPUs (Intel Xeon).", "pydefect, finite-size charge corrections, 15 runs: 1 to 2 s each on 4 vCPUs (AMD EPYC), summing to 26 s.", "Its runs, timed or not, include those on the perfect crystal, and the semilocal search for the defect's structures."]}}